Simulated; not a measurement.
{"formula": "Sb2S3", "space_group": "Pnma", "property": "the gap and the moments in a hybrid functional", "method": {"name": "a hybrid functional, starting from the crystal as relaxed in r²SCAN+rVV10", "program": "dft", "settings": {"hybrid": "B3LYP"}, "run_in": "B3LYP", "as_run": ["The DFT code calculated the crystal as relaxed in r²SCAN+rVV10, with no atom moved, in B3LYP, which has 20% exact exchange at every range, with parameters fitted to molecules."], "in_general": "Bands and any moments are made self-consistent in the hybrid from the ground state's magnetic order, with atoms held and without spin–orbit coupling. The less a crystal screens, the more exact exchange it needs. In our tests against 125 nonmagnetic solids' measured gaps, HSE06 was mostly nearer where PBE0 gave under 5 eV, which averaged 0.5 too wide. PBE0 was nearer above. Beyond 6.5 eV both fell short. The DFT code gives the levels and the moments, and our own scripts find the band edges among them."}, "notes": ["The DFT code calculated the crystal as relaxed in r²SCAN+rVV10, with no atom moved, in B3LYP, which has 20% exact exchange at every range, with parameters fitted to molecules."], "values": {"band_gap_by_B3LYP_in_eV": 2.29}, "structure": {"cell": {"a": 11.479, "b": 3.842, "c": 11.214}, "sites": [["Sb", "4c", 0.0289, 0.25, 0.1732], ["Sb", "4c", 0.3526, 0.25, 0.965], ["S", "4c", 0.0496, 0.25, 0.6223], ["S", "4c", 0.2046, 0.25, 0.3091], ["S", "4c", 0.376, 0.25, 0.5608]], "relaxed_in": "r²SCAN+rVV10", "starting_structure": "a measured one from the Crystallography Open Database"}, "notes_on_the_results": {"notes": ["Band gap (B3LYP): 2.29 eV, indirect, from Γ to the zone-boundary point k = (0, 0, 0.5). At their nearest, the two edges' k-points lie 0.28 Å⁻¹ apart. The least direct gap is 2.42 eV, at Γ. r²SCAN+rVV10's own gap is 1.47 eV, and its least direct gap is 1.60 eV. Here k is in the reciprocal axes of the conventional cell."]}, "run_times": {"this_calculation": ["B3LYP single point with band energies (20 atoms, 32 k-points, bands at 1 k-point): 79 s on 32 vCPUs (AMD EPYC)."]}}